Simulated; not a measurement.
{"formula": "ZnGa2Te4", "space_group": "I-4", "property": "vacancy", "of": {"defect": "Ga vacancy", "site": ["Ga", "2c", 0, 0.5, 0.25], "charge": 0}, "method": {"name": "r²SCAN+rVV10 supercell, relaxed in a fixed cell", "program": "dft", "known_error": "In 25 pure metals the vacancy's energy was 0.3 eV from the measured one on average and up to 1.1 eV off, and five vacancies other than O's in compounds with a gap were 0.2 to 1.1 eV too low; no alloy or metallic compound was checked, and of magnetic compounds only two oxides, whose O vacancies were 0.3 and 0.9 eV too high."}, "notes": ["It is in a supercell of 63 atoms that repeats every 11.8 Å.", "In the compound the chemical potential of Ga is at most its element's, and wherever it is lower, the vacancy costs less by as much.", "Only the neutral defect was calculated, though in a crystal with a gap a charged one may cost less.", "An element's sites are numbered in the order in which the structure lists them.", "The values leave out spin–orbit coupling.", "The remaining notes are on the crystal's structure and ground state.", "The gap in r²SCAN+rVV10 is typically 20 to 30% too narrow, by our tests.", "With spin–orbit coupling a gap in r²SCAN+rVV10 is usually too narrow, so it needn't be nearer the real one than the gap without."], "structure": {"cell": {"a": 5.971, "c": 11.811}, "sites": [["Zn", "2a", 0, 0, 0], ["Ga", "2b", 0, 0, 0.5], ["Ga", "2c", 0, 0.5, 0.25], ["Te", "8g", 0.2327, 0.2645, 0.6335]], "relaxed_in": "r²SCAN+rVV10", "starting_structure": "a calculated one from the Materials Project"}, "values": {"formation_energy_with_its_atom_put_in_its_element_eV": 2.33, "the_same_with_no_atom_moved_eV": 3.32, "element_as": "α-Ga (space group Cmce)", "change_of_net_moment_muB": 1.0}, "ground_state": {"method": "r²SCAN+rVV10", "program": "dft", "energy_above_hull_meV_per_atom": 0, "magnetic_order": "none"}, "notes_on_the_results": {"notes": ["Of the sites that DFT relaxed, the cheapest is Ga2.", "Relaxing moves the nearest atoms: 4 Te by 0.31 to 0.54 Å inwards. The distances that shorten by 0.4 Å or more, to under 3.6 Å, are 1 Te–Te from 4.49 to 2.85 Å and 1 Te–Te from 4.49 to 3.60 Å.", "The crystal's gap in r²SCAN+rVV10 is 1.38 eV, and the vacancy leaves 3.0 empty states in it, about 0.9 eV above the valence band.", "A learned potential (PET-OMat) gave DFT its first guesses, and found no other low minimum by pushing the atoms around this vacancy. Six further starting structures for DFT had a new bond between two of the vacancy's anions, or one anion moved into the empty site. One of the first kind gave the lowest form, though those anions moved apart again. Also relaxed: Ga2 from its first guess, 0.20 eV higher (its largest move is Te's 0.65 Å, its shortest new contact is Te–Te at 3.21 Å and its highest filled level lies about 0.4 eV above the valence band); Ga1 from its first guess, 0.71 eV higher (its largest move is Te's 0.23 Å); Ga1 from a starting structure with an anion in the empty site, 0.79 eV higher (its largest move is Te's 0.94 Å and its shortest new contact is Te–Te at 3.04 Å)."]}, "run_times": {"this_property": ["The learned potential PET-OMat, relaxations of a supercell with a vacancy (62 atoms, 2 defect positions): 29 s on 16 vCPUs (AMD EPYC).", "r²SCAN+rVV10 relaxation in a fixed cell, 19 runs (4 k-points): from 35 s (62 atoms, 8 steps) to 2.1 min (62 atoms, spin-polarised, 9 steps) on 16 vCPUs (AMD EPYC), summing to 24 min.", "r²SCAN+rVV10 single point, 28 runs (62 atoms, spin-polarised): from 36 s (4 k-points) to 3.1 min (3×3×3 k-mesh) on 16 vCPUs (AMD EPYC), summing to 26 min.", "r²SCAN+rVV10 single point, 2 runs (7 atoms): 6 s (36 k-points) and 17 s (243 k-points) on 4 vCPUs (Intel Xeon 6975P-C).", "Together these used 13 vCPU-hours.", "Its runs, timed or not, include those on the perfect crystal, but not any shared ones behind its element's energy."]}}